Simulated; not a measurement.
{"formula": "Na2W2O7", "space_group": "Cmce", "property": "the electronic and static permittivities, Born charges and optical vibrations at Γ", "method": {"name": "the dielectric response, starting from the crystal as relaxed in HSE06+D3", "program": "our DFT code", "run_in": "HSE06+D3", "as_run": ["Our DFT code calculated the response to a field and the vibrations at Γ by perturbation theory in HSE06+D3, for the relaxed crystal. The force constants come from a coarser k-mesh than usual, and are corrected by the change that r²SCAN shows between the two."], "by_quantity": ["birefringence: HSE06+D3, of the electrons alone, at long wavelengths; in size", "refractive index: HSE06+D3, of the electrons alone, at long wavelengths"], "in_general": "Perturbation theory gives the electronic permittivity and, except in most magnets, the Born charges. Where it can't take the ground state's functional, another stands in. Harmonic vibrations give the ions' part. Against measurements, r²SCAN's electronic permittivity was typically 5% off (HSE06's 2%), at worst 31% high or 66% low, and the top frequency 3%. Across 120 crystals, r²SCAN's static permittivity was typically 4% off below 20, and 21% above. Our DFT code gives the electrons' response and force constants. A repeat uses VASP. Our own scripts take slopes where runs give only forces or Berry phases, impose symmetry and sum rules, find the modes, and apply Gonze and Lee's formulas."}, "notes": ["Our DFT code calculated the response to a field and the vibrations at Γ by perturbation theory in HSE06+D3, for the relaxed crystal. The force constants come from a coarser k-mesh than usual, and are corrected by the change that r²SCAN shows between the two."], "caution": "Some of these results are doubtful; see the notes after them.", "structure": {"cell": {"a": 7.176, "b": 11.751, "c": 14.572}, "sites": [["Na", "8d", 0.2518, 0, 0], ["Na", "8f", 0, 0.1707, 0.3438], ["W", "8e", 0.25, 0.413, 0.25], ["W", "8f", 0, 0.2482, 0.5845], ["O", "8f", 0, 0.1222, 0.0273], ["O", "8f", 0, 0.1255, 0.7817], ["O", "8f", 0, 0.1397, 0.5015], ["O", "16g", 0.2022, 0.0057, 0.3391], ["O", "16g", 0.2029, 0.2346, 0.6555]], "relaxed_in": "HSE06+D3", "starting_structure": "a measured one from the Crystallography Open Database"}, "values": {"electronic_permittivity": 3.0, "static_permittivity": 8.3, "refractive_index": 1.731, "birefringence": 0.164, "lowest_optical_vibration_at_Γ_in_cm⁻¹": 34, "highest_vibration_at_Γ_without_the_longitudinal_shift_in_cm⁻¹": 1020, "highest_vibration_at_Γ_with_the_longitudinal_shift_in_cm⁻¹": 1020}, "notes_on_the_results": {"notes": ["Electronic permittivity ε∞, with the ions held: 3.30 along a, 2.73 along b and 2.96 along c, with a mean of 3.00. Well below the gap and above the vibrations, the mean gives a refractive index of 1.731, and the birefringence is 0.164.", "Born charges in e, as means over directions, with their range over an element's sites: Na +1.24 to +1.27, W +3.82 to +5.72, O −2.57 to −1.45.", "Static permittivity, with the ions free and the cell held: 11.7 along a, 5.69 along b and 7.41 along c, with a mean of 8.25. Of the 5.26 that the ions add to the mean, 0.87 comes from the vibration at 263 cm⁻¹ (kinetic energy 89% O), 0.81 from that at 159 cm⁻¹ (75% O and 17% W) and 0.69 from that at 615 cm⁻¹ (97% O). The lowest vibration that adds 0.1 or more is at 79 cm⁻¹ (67% W and 26% O), and adds 0.15. The polar vibrations' mean frequency, weighted by what each adds and taken over inverse squares, is 191 cm⁻¹. That leaves out those under 79 cm⁻¹, which together add only 0.02.", "Optical vibrations at Γ, without the longitudinal shift, run from 34 to 1020 cm⁻¹, and number 129. The lowest one's kinetic energy is 75% W and 20% O, and the highest one's 97% O. With the field that a long polar wave brings, the highest frequency in any direction is 1020 cm⁻¹."], "on_the_method": {"caveats": ["D3's coefficients change steeply with this crystal's size, which may have given it a false cell, energy, modulus or magnetic order."]}}, "run_times": {"this_calculation": ["Our DFT code, HSE06+D3 DFPT Γ-point phonons with their ground state (44 atoms, 12 k-points): 24 min on 32 vCPUs (AMD EPYC).", "Our DFT code, r²SCAN DFPT Γ-point phonons with their ground state, 2 runs (44 atoms): 1.9 min (12 k-points) and 2.3 min (16 k-points) on 16 vCPUs (AMD EPYC).", "Our DFT code, HSE06 single point (44 atoms, 9 k-points): 30 s on 16 vCPUs (AMD EPYC).", "Our DFT code, HSE06 DFPT permittivity and Born charges with their ground state (44 atoms, 9 k-points): 7.3 min on 32 vCPUs (AMD EPYC).", "Together these used 18 vCPU-hours."]}}